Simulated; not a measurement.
{"formula": "Na2PtC2", "space_group": "P-3m1", "property": "Bader charges", "method": {"name": "r²SCAN, with Bader's analysis of the density", "program": "our DFT code", "known_error": "In our tests on over 100 crystals, our DFT code's and VASP's mean charges of an element differed by 0.01 e in the median, and by about 0.3 e at most, in perchlorates, where our DFT code's match a calculation with all the electrons."}, "notes": ["A Bader charge is not an oxidation state: in a salt it's usually smaller, and in an alloy it also counts how the atoms share the space.", "Our own script averages the atoms' charges, and gives any maximum of the density on a bond between two like atoms of a non-metal or metalloid to those atoms.", "The values leave out spin–orbit coupling.", "The remaining notes are on the crystal's structure and ground state.", "The ground state's two gaps alone don't show whether spin–orbit coupling has inverted the bands.", "In an intermetallic compound, boride, carbide or silicide of a transition metal, the gap in r²SCAN can be too wide as well as too narrow.", "With spin–orbit coupling a gap in r²SCAN is usually too narrow, unless the bands are inverted, so it needn't be nearer the real one than the gap without."], "structure": {"cell": {"a": 4.484, "c": 5.189}, "sites": [["Na", "2d", "1/3", "2/3", 0.272], ["Pt", "1a", 0, 0, 0], ["C", "2c", 0, 0, 0.3781]], "relaxed_in": "r²SCAN", "starting_structure": "a calculated one from the Materials Project"}, "values": {"mean_charges_e": {"Na": 0.85, "Pt": -0.4, "C": -0.64}, "mean_basin_volumes_Å3": {"Na": 9.8, "Pt": 34.9, "C": 17.9}}, "ground_state": {"method": "r²SCAN", "program": "our DFT code", "energy_above_hull_meV_per_atom": 0, "magnetic_order": "none"}, "run_times": {"this_property": ["Our DFT code, r²SCAN single point with Bader charges (5 atoms, 525 k-points): 6 s on 4 vCPUs (AMD EPYC)."]}}